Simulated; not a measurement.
{"formula": "InAsS3", "space_group": "Cmc2_1", "property": "Seebeck coefficient against doping and temperature", "of": {"carriers": "electrons"}, "method": {"name": "Boltzmann equation at a constant relaxation time, on HSE06's bands with spin–orbit coupling, as our own script fitted them to its levels and r²SCAN's", "program": "The DFT code and BoltzTraP2 26.3.1", "known_error": "In our only tests with gaps over 1 eV in r²SCAN, on three oxides and TiCoSb, whose gaps reach 2.2 eV, it fell short of all 14 measured coefficients, typically by a third. Our checks add no k-points between the lines that a note describes, so a value can occasionally be off by several times what they show, above all where many bands cross near an edge, as in a supercell."}, "notes": ["Each mass is that of one parabolic band with as many electrons and the same conductivity or Seebeck coefficient.", "The values without an axis are for grains of all orientations side by side.", "While one sign of carrier conducts, the coefficient depends on how the relaxation time changes with energy, and not on its length. The second set of values has scattering in proportion to the density of states, which in doped crystals missed measurements by more, nearly always falling short, and sometimes had the wrong sign.", "Doping only moves the Fermi level in the static crystal's bands, which is crude at 10²¹ per cm³. Phonon drag and polarons are left out, and whether the crystal can be so doped or so heated isn't calculated.", "The remaining notes are on the crystal's structure and ground state.", "The gap in r²SCAN+rVV10 is typically 20 to 30% too narrow, by our tests."], "values": {"net_doping_per_cm3": [1e+18, 1e+19, 1e+20, 1e+21], "seebeck_coefficient_microvolt_per_K": {"300 K": [-442, -250, -96, -33], "600 K": [-542, -346, -167, -65], "900 K": [-607, -410, -223, -96]}, "seebeck_coefficient_with_scattering_by_density_of_states_microvolt_per_K": {"300 K": [-387, -199, -58, -9], "600 K": [-480, -285, -110, -10], "900 K": [-534, -337, -151, -23]}, "seebeck_coefficient_by_axis_microvolt_per_K": {"a": {"300 K": [-443, -251, -97, -35], "600 K": [-545, -348, -170, -66], "900 K": [-610, -413, -226, -95]}, "b": {"300 K": [-455, -263, -99, 14], "600 K": [-540, -343, -152, -4], "900 K": [-580, -382, -187, -30]}, "c": {"300 K": [-418, -225, -77, -49], "600 K": [-523, -328, -163, -102], "900 K": [-615, -420, -245, -147]}}, "conductivity_over_relaxation_time_1e18_per_ohm_m_s": {"300 K": [0.07, 0.7, 6.6, 50], "600 K": [0.066, 0.66, 6.4, 49], "900 K": [0.062, 0.62, 6.0, 47]}, "conductivity_over_relaxation_time_by_axis_1e18_per_ohm_m_s": {"a": {"300 K": [0.17, 1.7, 16, 130], "600 K": [0.16, 1.6, 15, 130], "900 K": [0.15, 1.5, 15, 120]}, "b": {"300 K": [0.025, 0.25, 2.7, 8.8], "600 K": [0.025, 0.25, 2.4, 8.8], "900 K": [0.022, 0.22, 2.0, 8.5]}, "c": {"300 K": [0.019, 0.19, 1.3, 12], "600 K": [0.015, 0.15, 1.3, 13], "900 K": [0.014, 0.13, 1.3, 14]}}, "undoped_seebeck_coefficient_microvolt_per_K": {"900 K": -272}, "undoped_seebeck_coefficient_with_scattering_by_density_of_states_microvolt_per_K": {"900 K": -692}, "undoped_seebeck_coefficient_by_axis_microvolt_per_K": {"a": {"900 K": -294}, "b": {"900 K": -856}, "c": {"900 K": 260}}, "undoped_conductivity_over_relaxation_time_1e18_per_ohm_m_s": {"900 K": 0.0012}, "undoped_conductivity_over_relaxation_time_by_axis_1e18_per_ohm_m_s": {"a": {"900 K": 0.0028}, "b": {"900 K": 0.00029}, "c": {"900 K": 0.00043}}, "undoped_carriers_of_each_sign_per_cm3": {"900 K": 1.2e+16}, "fermi_level_above_the_conduction_band_bottom_eV": {"300 K": [-0.06, 0.0, 0.11, 0.39], "600 K": [-0.19, -0.07, 0.08, 0.38], "900 K": [-0.34, -0.16, 0.04, 0.36]}, "conductivity_mass_in_electron_masses": {"300 K": [0.4, 0.4, 0.42, 0.56], "600 K": [0.42, 0.43, 0.44, 0.57], "900 K": [0.46, 0.46, 0.47, 0.59]}, "seebeck_mass_in_electron_masses": {"300 K": [0.67, 0.68, 0.74, 1.1], "600 K": [0.73, 0.74, 0.77, 1.1], "900 K": [0.8, 0.81, 0.84, 1.1]}, "highest_power_factor_over_relaxation_time_1e10_W_per_m_K2_s": {"300 K": 6.1, "600 K": 21, "900 K": 44}, "doping_at_that_power_factor_per_cm3": {"300 K": 7e+19, "600 K": 1e+21, "900 K": 1e+21}, "seebeck_coefficient_at_that_power_factor_microvolt_per_K": {"300 K": -112, "600 K": -65, "900 K": -96}, "with_a_coefficient_of_at_least_100_microvolt_per_K": {"highest_power_factor_over_relaxation_time_1e10_W_per_m_K2_s": {"600 K": 19, "900 K": 43}, "doping_at_that_power_factor_per_cm3": {"600 K": 3e+20, "900 K": 9e+20}, "seebeck_coefficient_at_that_power_factor_microvolt_per_K": {"600 K": -101, "900 K": -100}}, "gap_of_these_bands_eV": 1.48}, "structure": {"cell": {"a": 3.692, "b": 18.704, "c": 6.313}, "sites": [["In", "4a", 0, 0.164, 0], ["As", "4a", 0, 0.3546, 0.001], ["S", "4a", 0, 0.0803, 0.3419], ["S", "4a", 0, 0.2505, 0.6501], ["S", "4a", 0, 0.4137, 0.3225]], "relaxed_in": "r²SCAN+rVV10", "starting_structure": "a calculated one from the Alexandria database"}, "ground_state": {"method": "r²SCAN+rVV10", "program": "dft", "energy_above_hull_meV_per_atom": 40, "magnetic_order": "none"}, "notes_on_the_results": {"notes": ["The bands are r²SCAN's, corrected by a fit to HSE06's own levels at 42 k-points. Near the edges the fit misses a point that is left out of it by about 3 meV, on average.", "The bands have a gap of 1.48 eV, against a gap of 1.12 eV in r²SCAN with spin–orbit coupling.", "Within 0.3 eV of their bottom, the conduction bands have minima at Γ (one valley) and at the zone-boundary point k = (0, 1, 0) (one valley, 0.29 eV higher). Here k is in the reciprocal axes of the conventional cell. Valleys with a barrier of under 15 meV between them count as one. Where two bands cross, the interpolation can make the crossing look like a valley.", "The sums count the calculated bands' states within 1.2 eV of the band edges, with BoltzTraP2's limit on the Fermi function's argument (fd._FD_XMAX) set to 60. For the second set, our script finds the mean squared velocity at each energy in bins of 0.005 meV, on up to eight randomly shifted k-meshes.", "BoltzTraP2 interpolated the bands from 501 k-points that symmetry leaves distinct, and misses further points near the edges by about 1 meV. The crystal's lattice planes lie up to 9.4 Å apart, so each k-point near a band edge was put on a line of 16 across the zone, at right angles to those planes. As a check, the sums were repeated with lines of half as many, and with a Fourier series that is smoother from one line to the next, each time with other random shifts. That changes the given tables of Seebeck coefficients and conductivities by 3% or less, with a coefficient's size taken as at least 86 μV/K and at most 500.", "The undoped values hang on the gap, and the coefficient above all on the assumption that electrons and holes have the same relaxation time. At 900 K they hold only for a perfect crystal, since a real one's defects can outnumber so few carriers. At 300 and 600 K so few carriers cross the gap that they aren't given.", "The highest power factor is sought among the dopings of 10¹⁷ to 10²¹ per cm³ that give the coefficient the carriers' own sign, and leave the Fermi level within 0.5 eV of the gap. At 600 and 900 K it is still rising at one of those limits. At 600 and 900 K its coefficient is under 100 μV/K in size, so the carriers' own conduction of heat would leave a poor thermoelectric."]}, "run_times": {"this_property": ["r²SCAN single point, 2 runs (10 atoms): 10 s (40 k-points) and 15 s (200 k-points) on 4 vCPUs (AMD EPYC).", "r²SCAN single point with band energies, 3 runs (10 atoms, 40 k-points): from 10 s (bands at 8 k-points) to 21 s (bands at 63 k-points) on 4 vCPUs (AMD EPYC), summing to 45 s.", "r²SCAN+SOC single point with band energies, 7 runs (10 atoms, 40 k-points): from 15 s (bands at 12 k-points) to 2.1 min (bands at 117 k-points) on 16 vCPUs, summing to 6.0 min.", "Gaussian-process model of a hybrid's correction to the bands, 3 runs: 1 to 2 s each on 4 vCPUs (AMD EPYC), summing to 5 s.", "HSE06+SOC single point with band energies, 2 runs (10 atoms, 36 k-points, light settings): 2.7 min (bands at 12 k-points) and 4.4 min (bands at 18 k-points) on 16 vCPUs (AMD EPYC).", "BoltzTraP2, band interpolation and Boltzmann transport, 3 runs (10 atoms, 16 bands): from 21 s (360 irreducible k-points) to 27 s (501 irreducible k-points) on 4 vCPUs (AMD EPYC), summing to 73 s.", "BoltzTraP2, band interpolation and search for valleys (10 atoms, 16 bands, 272 irreducible k-points): 4 s on 4 vCPUs (AMD EPYC).", "Together these used 3.7 vCPU-hours."]}}